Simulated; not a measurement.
{"material": "amorphous Co₇₉Hf₁₅Mo₆", "nominal_atomic_percent": {"Co": 79.0, "Hf": 15.0, "Mo": 6.0}, "how_its_cells_were_made": "The learned potential PET-OMat-S 1.0 cooled 4 melts of about 100 atoms (starting temperature 1800 to 2100 K) at 14 to 17 K/ps, with its pressure corrected to DFT's, to 45% of their starting temperature, and then to 300 K in a few ps. VASP, in r²SCAN at one k-point, with collinear spin from a ferromagnetic start, then relaxed each glass's atoms and volume at 0 K. So fast a quench leaves more disorder than a real glass has, and the composition may really crystallise or unmix.", "cell": "Number 3 of 4. One cell's values scatter about the glass's.", "atoms_in_the_cell": {"Co": 78, "Hf": 15, "Mo": 6}, "structure": {"method": "A learned potential's quench, relaxed in r²SCAN by VASP.", "cubic_cell_side_angstrom": 10.786, "positions_angstrom": {"Co": [[10.6, 1.68, 8.8], [1.82, 5.24, 0.79], [7.99, 8.69, 2.6], [2.0, 3.24, 2.05], [10.53, 8.17, 9.56], [3.31, 7.72, 2.11], [4.78, 6.98, 7.92], [10.55, 4.3, 2.2], [0.9, 5.54, 6.66], [4.61, 1.4, 8.66], [5.75, 7.72, 1.54], [8.79, 6.46, 9.42], [2.88, 1.11, 1.81], [9.36, 0.25, 4.38], [0.47, 0.96, 6.02], [4.09, 9.77, 8.14], [10.37, 3.07, 6.92], [6.17, 8.58, 8.88], [5.07, 1.49, 1.0], [8.04, 5.82, 5.29], [10.3, 10.4, 10.27], [3.13, 5.74, 9.29], [1.33, 1.28, 10.55], [0.14, 9.89, 7.92], [10.31, 5.94, 0.37], [10.74, 9.32, 5.74], [5.75, 10.53, 10.21], [5.37, 2.6, 4.88], [5.95, 4.73, 4.21], [2.21, 10.06, 6.01], [7.0, 6.78, 3.43], [4.02, 5.73, 0.9], [4.27, 9.95, 1.58], [9.11, 5.09, 7.16], [10.55, 6.98, 5.26], [1.74, 9.62, 9.64], [7.31, 6.86, 7.48], [6.18, 9.0, 6.63], [6.54, 0.09, 7.97], [4.26, 3.42, 2.44], [4.41, 6.41, 3.66], [8.24, 0.51, 9.62], [6.55, 2.92, 2.58], [5.83, 6.86, 5.57], [9.9, 7.32, 7.41], [3.97, 8.4, 5.97], [0.4, 1.57, 1.94], [5.02, 0.94, 3.29], [6.48, 2.17, 9.6], [10.04, 8.21, 1.08], [1.62, 7.34, 10.63], [10.18, 4.65, 4.9], [8.23, 4.5, 3.2], [6.85, 0.33, 5.38], [3.18, 10.14, 3.74], [3.9, 2.85, 6.76], [8.94, 2.34, 2.55], [7.37, 1.47, 0.82], [1.69, 3.41, 6.1], [5.71, 3.75, 0.27], [8.38, 2.56, 8.22], [1.0, 6.94, 2.19], [0.91, 10.75, 3.81], [6.51, 10.24, 1.65], [9.85, 4.07, 9.15], [7.98, 6.67, 1.13], [8.47, 8.99, 8.13], [0.51, 3.54, 10.77], [10.37, 8.86, 3.41], [3.41, 0.21, 10.35], [1.64, 3.78, 8.53], [6.24, 2.29, 7.14], [4.69, 4.07, 8.57], [0.56, 5.88, 8.97], [6.03, 4.64, 6.52], [6.07, 5.29, 1.94], [9.64, 1.93, 0.17], [7.39, 0.76, 3.28]], "Hf": [[8.04, 2.97, 5.28], [3.31, 3.07, 10.51], [3.53, 5.44, 6.26], [2.2, 1.09, 7.89], [2.78, 1.92, 4.4], [8.3, 4.17, 0.53], [1.98, 8.0, 4.4], [8.93, 0.44, 6.95], [8.28, 8.49, 5.24], [5.47, 9.03, 3.87], [7.9, 8.84, 10.65], [1.5, 9.64, 1.45], [1.98, 7.87, 7.72], [3.98, 8.26, 10.33], [1.8, 5.01, 3.74]], "Mo": [[4.54, 0.26, 6.02], [6.06, 6.2, 10.14], [0.03, 2.5, 4.19], [9.55, 6.52, 3.07], [9.36, 10.63, 1.83], [7.12, 4.55, 8.7]]}}, "density": {"method": "The volume that VASP's r²SCAN gave after the learned potential's quench.", "known_error": "Against 31 measured amorphous metals it was 3% high on average, and its root-mean-square error in a change was 9%.", "g_per_cm3": 10.4}}